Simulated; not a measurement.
{"formula": "La2Ti2SiO9", "space_group": "C2/m", "property": "surface energy and band edges", "of": {"face": "(1 1 -2)", "termination": "O, with O at 0.60 Å and 2 O at 0.91 Å beneath it as cut"}, "method": {"name": "r²SCAN on a slab, with HSE06 for the band edges that are marked so", "program": "dft", "known_error": "In our tests on ten faces, ionisation energies were on average 0.4 eV off in HSE06 and 0.8 in r²SCAN, and up to 1.1 and 1.7 too low (MgO), and seven faces' affinities 0.3 and 0.4 eV off on average, and up to 0.9 and 1.2; the surface energy is untested."}, "notes": ["The band edges are the crystal's own, and leave out the face's states in the gap.", "The cut isn't flat, but goes round some atoms.", "The cut breaks 12.7 La–O (2.39 to 2.98 Å) and 5.4 Ti–O (1.88 to 2.28 Å) bonds per nm², for the two new faces together.", "The slab is bare and stoichiometric. A learned potential (PET-OMat) chose its cut and starting positions, from which r²SCAN relaxed it, with its middle held. A reconstruction may have been missed.", "The remaining notes are on the crystal's structure and ground state.", "In a wide-gap oxide of Ti, V, Nb, Ta, Mo or W, the gap in r²SCAN is typically 0 to 15% below the measured edge of absorption, by our tests."], "caution": "Some of these results are doubtful; see the notes after them.", "values": {"surface_energy_J_per_m2": 1.03, "ionisation_energy_eV": 6.76, "electron_affinity_eV": 3.66, "ionisation_energy_hse06_eV": 7.46, "electron_affinity_hse06_eV": 3.21, "gap_at_face_eV": 2.75, "filled_surface_states_above_valence_top_eV": 0.35, "tensile_surface_stress_averaged_over_directions_N_per_m": 1.7, "outer_atoms_move_out_from_slab_middle_A": {"O": -0.16}}, "structure": {"cell": {"a": 17.025, "b": 5.744, "c": 7.66, "beta": 111.09}, "sites": [["La", "4i", 0.1057, 0, 0.6947], ["La", "4i", 0.2114, 0, 0.3042], ["Ti", "4g", 0, 0.2412, 0], ["Ti", "4i", 0.4187, 0, 0.5523], ["Si", "4i", 0.3382, 0, 0.0208], ["O", "4h", 0, 0.2783, 0.5], ["O", "4i", 0.0242, 0, 0.1779], ["O", "4i", 0.2451, 0, 0.8695], ["O", "4i", 0.3463, 0, 0.2368], ["O", "4i", 0.4726, 0, 0.814], ["O", "8j", 0.1169, 0.2576, 0.0126], ["O", "8j", 0.1605, 0.2604, 0.4819]], "relaxed_in": "r²SCAN", "starting_structure": "a measured one from the Crystallography Open Database", "slab": {"atoms": 168, "thickness_A": 19.0, "surface_cell": {"a": 8.98, "b": 12.59, "gamma": 102.4}}}, "ground_state": {"method": "r²SCAN", "program": "dft", "energy_above_hull_meV_per_atom": 0, "magnetic_order": "none"}, "notes_on_the_results": {"notes": ["The surface stress isn't converged with thickness: a thinner slab gives 2.0 N/m."]}, "run_times": {"this_property": ["The learned potential PET-OMat, first guess at the structure, which DFT may not use (28 atoms): 14 s on 4 vCPUs (Intel Xeon).", "The learned potential PET-OMat, screening and relaxations of candidate slabs, 3 runs (at most 128 atoms): from 3.4 min (1 face) to 20 min (16 faces) on 16 vCPUs, summing to 32 min.", "r²SCAN relaxation in a fixed cell (112 atoms, 4 k-points, cell with vacuum, 9 steps): 7.2 min on 16 vCPUs (Intel Xeon).", "r²SCAN single point (112 atoms, 6 k-points, cell with vacuum): 4 s on one H100 GPU.", "r²SCAN single point, 2 runs (28 atoms, 48 k-points): 33 to 53 s each on 4 vCPUs.", "r²SCAN relaxation in a fixed cell, 5 runs (cell with vacuum): from 37 s (56 atoms, 9 k-points, 9 steps) to 3.1 min (168 atoms, 4 k-points, 9 steps) on 16 vCPUs (AMD EPYC), summing to 8.7 min.", "r²SCAN single point, 9 runs: from 15 s (56 atoms, 6 k-points, cell with vacuum) to 99 s (168 atoms, 6 k-points, cell with vacuum) on 16 vCPUs (AMD EPYC), summing to 6.4 min.", "r²SCAN single point with band energies, 3 runs (cell with vacuum): from 85 s (84 atoms, 12 k-points, bands at 22 k-points) to 3.4 min (168 atoms, 6 k-points, bands at 17 k-points) on 16 vCPUs (AMD EPYC), summing to 8.3 min.", "r²SCAN single point with band energies, 2 runs (28 atoms, bands at 1 k-point): 14 s (16 k-points) and 20 s (30 k-points) on 4 vCPUs (AMD EPYC).", "HSE06 single point with band energies (28 atoms, 16 k-points, bands at 2 k-points): 25 s on 16 vCPUs (AMD EPYC).", "HSE06 single point, 3 runs (cell with vacuum): from 53 s (56 atoms, 6 k-points) to 2.5 min (112 atoms, 2 k-points) on 16 vCPUs (AMD EPYC), summing to 5.7 min.", "Together these used 18 vCPU-hours and 4 s of an H100.", "These runs were for 3 cuts of its faces together."]}}